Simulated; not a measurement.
{"formula": "Ca2LaNbO6", "space_group": "R3", "property": "phonon spectrum", "method": {"name": "harmonic phonons by finite displacements in r²SCAN", "program": "The DFT code for the forces and phonopy 4.13 for the interpolation, with our own scripts for the force constants and sums", "known_error": "In our tests of r²SCAN on insulators without moments, the highest optical frequency at Γ, without any longitudinal shift, was typically 1.3% from the measured one (91 crystals) and the entropy at 298 K 1.2% (62), with nine in ten within about 6 and 4%, but one soft polar mode was 30% too low."}, "notes": ["The force constants are from frozen waves at 4 distinct wavevectors, on a superlattice that is at least 11 Å across.", "The LO–TO splitting is from Born charges and ε∞ found by perturbation theory with r²SCAN.", "The optical frequencies at Γ are without the shift of the longitudinal modes.", "The sums over the modes are given whether or not the crystal survives to each temperature, and leave out anharmonicity and thermal expansion.", "An instability between the calculated wavevectors could be missed, as could a weak one to a uniform strain.", "The Debye temperature is that of a Debye spectrum with the same mean frequency, and can lie far from the usual one, which rests on the sound waves.", "The dispersion's lines are in the reciprocal axes of the conventional cell, and run from Γ up to the wave that doubles the primitive cell. A point with * is interpolated, which is least sure for the lowest branches, and can make a real mode imaginary. At ζ = 0 the longitudinal modes have their shift for that direction.", "Wavevectors q are in the reciprocal axes of the conventional cell.", "The remaining notes are on the crystal's structure and ground state.", "The crystal lies 60 meV per atom above another structure of this formula, one built by analogy with a form of Ca₂NdNbO₆, in space group Pc.", "In a wide-gap oxide of Ti, V, Nb, Ta, Mo or W, the gap in r²SCAN is typically 0 to 15% below the measured edge of absorption, by our tests."], "structure": {"cell": {"a": 5.771, "c": 14.967}, "sites": [["Ca", "3a", 0, 0, 0], ["Ca", "3a", 0, 0, 0.4956], ["La", "3a", 0, 0, 0.2241], ["Nb", "3a", 0, 0, 0.71], ["O", "9b", 0.0163, 0.3926, 0.4383], ["O", "9b", 0.066, 0.6712, 0.2839]], "relaxed_in": "r²SCAN", "starting_structure": "a calculated one from the Alexandria database"}, "values": {"has_imaginary_modes": false, "highest_frequency_cm-1": 728, "optical_frequencies_at_gamma_cm-1": [132, 158, 158, 201, 218, 218, 231, 231, 231, 261, 261, 282, 292, 292, 332, 332, 339, 345, 402, 402, 456, 471, 471, 500, 518, 518, 723], "highest_longitudinal_frequency_at_gamma_cm-1": 728, "frequencies_at_zone_boundary_cm-1": {"q = (1/2, 0, 1/2)": [41, 82, 100, 115, 130, 156, 192, 205, 208, 223, 233, 244, 256, 274, 277, 295, 310, 331, 340, 342, 384, 400, 406, 450, 479, 502, 526, 552, 670, 722], "q = (0, 1/2, 1)": [70, 84, 91, 118, 125, 160, 168, 192, 204, 205, 223, 237, 271, 280, 286, 303, 311, 317, 349, 366, 387, 398, 430, 457, 477, 486, 504, 551, 643, 722], "q = (0, 0, 3/2)": [74, 92, 92, 119, 119, 150, 188, 207, 207, 233, 233, 236, 272, 275, 275, 299, 299, 339, 344, 344, 400, 400, 430, 470, 470, 503, 516, 516, 661, 724]}, "dispersion_cm-1": {"(ζ, 0, 0)": {"ζ = 0": [0, 0, 0, 132, 158, 174, 201, 218, 221, 231, 231, 231, 261, 267, 282, 292, 305, 332, 339, 345, 389, 402, 456, 459, 471, 488, 500, 518, 694, 723], "ζ = 3/4*": [62, 76, 86, 128, 138, 151, 188, 196, 206, 223, 233, 239, 266, 278, 289, 298, 306, 312, 334, 375, 386, 404, 426, 457, 471, 493, 516, 539, 660, 721], "ζ = 3/2": [70, 84, 91, 118, 125, 160, 168, 192, 204, 205, 223, 237, 271, 280, 286, 303, 311, 317, 349, 366, 387, 398, 430, 457, 477, 486, 504, 551, 643, 722]}, "(ζ, ζ, 0)": {"ζ = 0": [0, 0, 0, 132, 158, 174, 201, 218, 221, 231, 231, 231, 261, 267, 282, 292, 305, 332, 339, 345, 389, 402, 456, 459, 471, 488, 500, 518, 694, 723], "ζ = 1/3*": [57, 75, 88, 121, 137, 144, 172, 193, 206, 218, 232, 245, 268, 280, 286, 299, 311, 328, 346, 362, 383, 400, 411, 421, 483, 493, 524, 561, 653, 723], "ζ = 1/2": [70, 84, 91, 118, 125, 160, 168, 192, 204, 205, 223, 237, 271, 280, 286, 303, 311, 317, 349, 366, 387, 398, 430, 457, 477, 486, 504, 551, 643, 722]}, "(0, 0, ζ)": {"ζ = 0": [0, 0, 0, 147, 158, 158, 204, 218, 218, 231, 231, 261, 261, 275, 284, 292, 292, 332, 332, 344, 399, 402, 402, 471, 471, 494, 518, 518, 661, 728], "ζ = 3/4*": [51, 58, 86, 133, 140, 147, 193, 206, 216, 230, 238, 246, 266, 269, 289, 293, 298, 334, 336, 338, 402, 403, 417, 467, 475, 498, 509, 525, 661, 727], "ζ = 3/2": [74, 92, 92, 119, 119, 150, 188, 207, 207, 233, 233, 236, 272, 275, 275, 299, 299, 339, 344, 344, 400, 400, 430, 470, 470, 503, 516, 516, 661, 724]}}, "density_of_states": {"bin_width_cm-1": 40, "percent_of_modes": [0, 6, 5, 9, 6, 12, 9, 12, 7, 6, 7, 4, 7, 4, 0, 0, 3, 0, 3]}, "mean_frequency_cm-1": 315, "mean_frequency_by_element_cm-1": {"Ca": 229, "La": 130, "Nb": 244, "O": 386}, "debye_temperature_of_the_mean_frequency_K": 603, "widest_gap_cm-1": 82, "branch_groups": [{"branches": 3, "range_cm-1": [0, 100], "kinetic_energy_percent": {"La": 57, "O": 18, "Ca": 16}}, {"branches": 25, "range_cm-1": [115, 561], "kinetic_energy_percent": {"O": 62, "Ca": 22, "Nb": 10}}, {"branches": 1, "range_cm-1": [643, 694], "kinetic_energy_percent": {"O": 87}}, {"branches": 1, "range_cm-1": [719, 728], "kinetic_energy_percent": {"O": 98}}], "zero_point_energy_meV_per_atom": 58.5, "vibrational_free_energy_meV_per_atom": {"50 K": 58, "100 K": 57, "200 K": 47, "298 K": 28, "600 K": -65, "1000 K": -245}, "vibrational_entropy_J_per_K_mol_atoms": {"50 K": 1.5, "100 K": 5.3, "200 K": 14.0, "298 K": 21.4, "600 K": 36.9, "1000 K": 49.1}, "isochoric_heat_capacity_J_per_K_mol_atoms": {"50 K": 3.1, "100 K": 8.6, "200 K": 16.5, "298 K": 20.2, "600 K": 23.5, "1000 K": 24.4}, "isochoric_specific_heat_at_298_K_J_per_g_K": 0.494, "mean_on_site_force_constant_N_per_m": {"Ca": 141, "La": 202, "Nb": 445, "O": 163}, "rms_displacement_along_one_axis_at_298_K_Å": {"Ca": 0.087, "La": 0.086, "Nb": 0.068, "O": 0.095}, "rms_displacement_along_one_axis_at_0_K_Å": {"Ca": 0.047, "La": 0.036, "Nb": 0.033, "O": 0.059}, "rms_displacement_by_axis_at_298_K_Å": {"Ca": {"c": 0.093, "perpendicular to c": 0.083}, "La": {"c": 0.091, "perpendicular to c": 0.083}, "Nb": {"c": 0.074, "perpendicular to c": 0.065}, "O": {"c": 0.099, "perpendicular to c": 0.093}}}, "ground_state": {"method": "r²SCAN", "program": "dft", "energy_above_hull_meV_per_atom": 60, "magnetic_order": "none"}, "notes_on_the_results": {"notes": ["The zone's boundary is listed only where a wave doubles the cell. The softest mode there has 43% of its kinetic energy on La, 34% on O and 14% on Ca. O moves furthest."]}, "run_times": {"this_property": ["r²SCAN single point, 93 runs: from 11 s (10 atoms, 4×4×4 k-mesh) to 24 s (20 atoms, 32 k-points) on 4 vCPUs (AMD EPYC), summing to 31 min.", "r²SCAN DFPT permittivity and Born charges with their ground state (10 atoms, 4×4×4 k-mesh, further k-points of its own for the field's response): 9 s on 16 vCPUs (AMD EPYC).", "phonopy, phonon spectrum and thermal properties from given force constants (10 atoms): 4 s on 4 vCPUs (AMD EPYC).", "phonopy, phonon density of states from given force constants (10 atoms): 3 s on 4 vCPUs (AMD EPYC).", "phonopy, phonon dispersion from given force constants (10 atoms): 2 s on 4 vCPUs (AMD EPYC).", "Together these used 2.1 vCPU-hours."]}}